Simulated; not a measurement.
{"formula": "Yb5Pb3", "space_group": "P6_3/mcm", "property": "dilute substitutional solute", "of": {"solute": "Cu"}, "method": {"name": "r²SCAN supercell, relaxed in a fixed cell and corrected for its strain", "program": "dft", "known_error": "In pure non-magnetic metals, plain r²SCAN missed 22 measured heats of solution by 0.13 eV on average and up to 0.5, 32 changes of volume by 0.6 Å³ and up to 3.8, with transition metals' the worst, and 18 bindings with a vacancy by 0.07 eV and up to 0.2, and all three heats at saturation were 0.3 to 0.7 eV too high; no compound was checked; no magnet was checked in this functional."}, "notes": ["One atom of Cu took the place of one of Pb or Yb in a ferromagnetic supercell of 48 atoms that repeats every 11.4 Å, and the atoms were relaxed in the fixed cell. Each of three unlike sites was calculated.", "An element's sites are numbered in the order in which the structure lists them.", "The values leave out spin–orbit coupling.", "The remaining notes are on the crystal's structure and ground state.", "r²SCAN binds trivalent Yb too weakly, by about 0.6 eV for each Yb atom beyond its usual error, and divalent YbCl₂ by 0.4, in our tests against measurement. It also puts Yb's filled 4f levels too high, which narrows the gap of a compound of divalent Yb or closes it."], "caution": "The crystal's structure or ground state is in some doubt; see the notes after the results.", "values": {"replaces": "Pb", "heat_of_solution_from_its_element_eV": 1.08, "chemical_potential_of_the_replaced_atom_for_that_heat_from_its_element_eV": -0.84, "heat_of_solution_at_saturation_eV": 1.18, "change_of_volume_Å3_per_solute_atom": -11.0}, "structure": {"cell": {"a": 9.199, "c": 6.812}, "sites": [["Yb", "4d", "1/3", "2/3", 0], ["Yb", "6g", 0.2742, 0, 0.25], ["Pb", "6g", 0.6223, 0, 0.25]], "relaxed_in": "r²SCAN", "starting_structure": "a measured one from the Crystallography Open Database"}, "ground_state": {"method": "r²SCAN", "program": "dft", "energy_above_hull_meV_per_atom": 0, "magnetic_order": "ferromagnetic", "kind_of_order_is_decided_in_this_method": false}, "notes_on_the_results": {"notes": ["Its heat of solution on Pb is 1.08 eV, counted from fcc Cu (space group Fm-3m). That is for the growth of the host that favours the solute most, with a chemical potential, counted from the element at 0 K, of −0.84 eV for Pb, in equilibrium with solid Yb₂Pb from the Materials Project. The heat would be 1.69 eV on Yb2 and 1.90 eV on Yb1, in the growth that favours each. At saturation the heat on Pb is 1.18 eV, with chemical potentials, counted from the elements at 0 K, of −0.09 eV for Cu and −0.84 eV for Pb, in equilibrium with solid Yb₂Pb from the Materials Project and solid YbCu₅ from the Materials Project. The higher the heat at saturation, the less dissolves.", "With the Cu on Pb, relaxing moves the nearest atoms: 9 Yb by between 0.12 Å inwards and 0.15 Å outwards. The Cu ends 0.29 Å off the site, and as nearest neighbours has 9 Yb at 3.00 to 3.97 Å and 1 Pb at 3.66 Å. By the cell's stress and the host's bulk modulus, each atom of Cu would shrink the crystal by 11.0 Å³, or 35% of a mean atom's volume. The Cu has next to no moment. It changes the crystal's net moment by −2.11 μB.", "On Yb2 the Cu would change the volume by −15.4 Å³, ends 1.17 Å off the site, and has 3 Pb at 2.83 to 2.92 Å and 2 Yb at 3.22 Å. On Yb1 it would change the volume by −14.6 Å³, and has 8 Yb at 3.21 to 3.67 Å and 6 Pb at 3.36 Å.", "No site between the atoms was calculated. Each cell was relaxed again after the Cu had been pushed 0.3 Å off its place, so that no symmetry could hold it. That relaxation didn't finish for the lone Cu on Yb1. A lower form may still have been missed. Zero-point motion and the entropy of vibrations are left out.", "The remaining notes are on the crystal's structure and ground state.", "Learned potentials relaxed some other structures of this formula and put them higher, and DFT didn't calculate them, so one may still be lower.", "The magnetic order is undecided, since the lowest states are too close to rank with confidence. DFT often gives a metal weak moments that the real one lacks, so this one's may not be real.", "Spin–orbit coupling takes the ground state's density of states at the Fermi level from 2.32 to 5.83 per eV per atom. So large a change may come from a sharp peak, and is then unreliable."]}, "run_times": {"this_property": ["Choice of a supercell: 3 s on 16 vCPUs (Intel Xeon).", "r²SCAN single point, 12 runs (spin-polarised): from 79 s (16 atoms, 324 k-points) to 16 min (48 atoms, 108 k-points) on 16 vCPUs, summing to 73 min.", "r²SCAN relaxation in a fixed cell, 8 runs (48 atoms, 3×3×3 k-mesh, spin-polarised): from 4.9 min (5 steps) to 33 min (21 steps) on 16 vCPUs, summing to 97 min.", "r²SCAN relaxation in a fixed cell, with its SCF unconverged, 2 runs (48 atoms, 3×3×3 k-mesh, spin-polarised): 3.6 to 3.8 h each on 16 vCPUs (Intel Xeon).", "r²SCAN relaxation in a fixed cell, out of memory (48 atoms, 3×3×3 k-mesh, spin-polarised): 4 s on 32 vCPUs (Intel Xeon).", "Together these used 164 vCPU-hours.", "Its runs, timed or not, include those on the perfect crystal, but not any shared ones behind its elements' energies and its competing phases."]}}